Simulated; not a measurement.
{"formula": "Ba2IrO4", "space_group": "I4/mmm", "property": "vacancy", "of": {"defect": "O vacancy", "site": ["O", "4c", 0, 0.5, 0], "charge": 0}, "method": {"name": "r²SCAN supercell, relaxed in a fixed cell", "program": "dft", "known_error": "In 25 pure metals the vacancy's energy was 0.3 eV from the measured one on average and up to 1.1 eV off, and O's in twelve oxides 0.8 eV and up to 1.9; no alloy or metallic compound was checked, and of magnetic compounds only two oxides, whose O vacancies were 0.3 and 0.9 eV too high."}, "notes": ["It is in a ferromagnetic supercell of 63 atoms that repeats every 10.8 Å.", "In the compound the chemical potential of O is at most its element's, and wherever it is lower, the vacancy costs less by as much.", "An element's sites are numbered in the order in which the structure lists them.", "The values leave out spin–orbit coupling.", "The remaining notes are on the crystal's structure and ground state.", "Without a U, r²SCAN can turn an insulating oxide or halide with moments into a metal.", "The magnetic orders were compared without spin–orbit coupling, which is strong on Ir, and can change which is lowest.", "r²SCAN can give a metal moments that are too large, or that the real one lacks, and can choose the wrong order."], "caution": "The crystal's structure or ground state is in some doubt; see the notes after the results.", "structure": {"cell": {"a": 4.013, "c": 13.364}, "sites": [["Ba", "4e", 0, 0, 0.3547], ["Ir", "2a", 0, 0, 0], ["O", "4c", 0, 0.5, 0], ["O", "4e", 0, 0, 0.1544]], "relaxed_in": "r²SCAN", "starting_structure": "a calculated one from the Materials Project"}, "values": {"formation_energy_with_its_atom_put_in_its_element_eV": 3.23, "the_same_with_no_atom_moved_eV": 3.67, "element_as": "O₂ molecules", "change_of_net_moment_muB": 2.2}, "ground_state": {"method": "r²SCAN", "program": "dft", "energy_above_hull_meV_per_atom": 14, "magnetic_order": "ferromagnetic", "kind_of_order_is_decided_in_this_method": false}, "notes_on_the_results": {"notes": ["Of the sites that DFT relaxed, the cheapest is O1.", "Relaxing moves the nearest atoms: 2 Ir by 0.22 Å inwards on average. The only distance that shortens by 0.4 Å or more, to under 3.6 Å, is Ir–Ir, from 4.01 to 3.57 Å.", "A learned potential (PET-OMat) gave DFT its first guesses, and found no other low minimum by pushing the atoms around this vacancy. Also relaxed: O2, 0.66 eV higher (its largest move is O's 0.26 Å).", "The remaining notes are on the crystal's structure and ground state.", "The magnetic order is undecided, since the lowest states are too close to rank with confidence.", "Spin–orbit coupling takes the ground state's largest spin moment from 0.41 to 0.21 μB."]}, "run_times": {"this_property": ["The learned potential PET-OMat, relaxations of a supercell with a vacancy (62 atoms, 2 defect positions): 33 s on 16 vCPUs (Intel Xeon).", "r²SCAN relaxation in a fixed cell, 4 runs (16 k-points, spin-polarised): from 3.5 min (63 atoms, 5 steps) to 13 min (62 atoms, 8 steps) on 16 vCPUs, summing to 28 min.", "r²SCAN single point, 5 runs (spin-polarised): from 14 s (7 atoms, 1,728 k-points) to 6.5 min (63 atoms, 192 k-points) on 16 vCPUs, summing to 17 min.", "r²SCAN single point (7 atoms, 144 k-points, spin-polarised): 9 s on 4 vCPUs (AMD EPYC).", "Together these used 12 vCPU-hours.", "Its runs, timed or not, include those on the perfect crystal, but not any shared ones behind its element's energy."]}}